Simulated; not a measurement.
{"material": "amorphous La₃₁Ti₃₀Ta₂₈W₁₁ oxide", "family": "optical oxide films and glasses", "design": {"base": "Ti", "second": "Ta", "second_percent": 28, "third": "W", "third_percent": 11, "fourth": "La", "fourth_percent": 31}, "nominal_atomic_percent": {"La": 10.02, "O": 67.69, "Ta": 9.05, "Ti": 9.69, "W": 3.55}, "method": "The learned potential PET-MAD-S 1.6 cooled 6 melts of about 101 atoms (starting temperature 4400 to 4500 K) at 96 to 99 K/ps, with its pressure corrected to DFT's, to 45% of their starting temperature, and then to 300 K in a few ps. r²SCAN+rVV10 then relaxed each glass's atoms and volume at 0 K. Springs kept the hot anions from pairing. So fast a quench leaves more disorder than a real glass has, and the composition may really crystallise or unmix. VASP then calculated the cells in r²SCAN+rVV10 at one k-point, without spin. A cell counts as relaxed if no force is over 0.15 eV/Å. A learned potential proposes how the ions follow a strain or a field, and directions in which it slides are pinned. That can leave one cell's modulus a fifth too high. The moduli are Voigt's averages, an upper bound. Neighbours are counted within 1.32 times the cation's usual distance to its three nearest anions, and their means are over the cations. The mean bond length averages each kind of bond's median. The formation energy is from the elements' crystals and molecules, whose runs had their own cutoff and k-meshes, with no correction. The electrons' responses are plain r²SCAN's. The spectrum is of independent electrons on a finer mesh, with the empty bands raised by HSE06's shift. Tauc's line is fitted where α is 30,000 to 200,000 per cm, and no gap is given where it ends well below the cells' lowest transitions. The index is at 633 nm, from ε∞ in a finite field, with that spectrum's dispersion.", "check_against_measurements": {"summary": "Against measurements on dense films and bulk glasses of oxides and oxynitrides, this method's mean error, and its root-mean-square error in a change, were: density 1% low and 5% (45 cases); Young's modulus 18% low and 21% (29 cases); index 1% high and 3% (34 cases); dielectric constant κ 3% low and 37% (76 cases); Tauc gap 13% low and 23% (31 cases, and 1 with no value). Over amorphous materials of all sorts, they were 1% high and 2% for 50 bond lengths, and 1% high and 13% for 53 coordination numbers. No formation energy or thermal conductivity was compared.", "properties": {"density": {"bar": "met", "least_change_taken_as_resolved": "12%"}, "Young's modulus": {"bar": "missed, with an error in a change of 21% (23% among films), against a bar of 11% and 64% for predicting no change", "least_change_taken_as_resolved": "26%"}, "refractive index": {"bar": "missed, with an error in a change of 4.1% among films, against a bar of 3.5% and 19% for predicting no change", "least_change_taken_as_resolved": "7%"}, "dielectric constant κ": {"bar": "missed, with an error in a change of 37% (45% among films), against a bar of 15% and 90% for predicting no change", "least_change_taken_as_resolved": "57%"}, "Tauc gap": {"bar": "missed, with an error in a change of 23%, against a bar of 9% and 39% for predicting no change", "least_change_taken_as_resolved": "26%"}, "mean bond length": {"bar": "missed, with an error in a change of 2.7% among films, against a bar of 2% and 22% for predicting no change", "least_change_taken_as_resolved": "4%"}, "mean coordination number": {"bar": "missed, with an error in a change of 13% (15% among films), against a bar of 10% and 69% for predicting no change", "least_change_taken_as_resolved": "17%"}}}, "known_limit": "In the comparison with measurements, five of nine films with much La or Zr had a calculated κ of 1.6 to 1.8 times the measured one, though two of LaLuO₃ had a third too little. So a rise in κ that comes from adding either may not be real.", "density_g_per_cm3": {"mean": 6.305, "standard_error": 0.084, "cells": 6}, "youngs_modulus_gpa": {"mean": 88.136, "standard_error": 3.991, "cells": 6}, "refractive_index": {"mean": 2.155, "standard_error": 0.011, "cells": 4}, "static_dielectric_constant": {"mean": 24.007, "standard_error": 1.392, "cells": 4}, "tauc_gap_ev": {"mean": 4.464, "standard_error": 0.034, "cells": 4}, "mean_coordination": {"mean": 6.296, "standard_error": 0.088, "cells": 6}, "mean_bond_length_angstrom": {"mean": 2.164, "standard_error": 0.008, "cells": 6}, "formation_energy_ev_per_atom": {"mean": -3.271, "standard_error": 0.012, "cells": 6}, "reuss_lower_bound_on_youngs_modulus_gpa": 79.248, "neighbours": {"La": {"O": {"number": 7.984, "median_distance_angstrom": 2.512}}, "O": {"La": {"number": 1.188, "median_distance_angstrom": 2.512}, "Ta": {"number": 0.793, "median_distance_angstrom": 1.977}, "Ti": {"number": 0.754, "median_distance_angstrom": 1.921}, "W": {"number": 0.276, "median_distance_angstrom": 1.865}}, "Ta": {"O": {"number": 5.909, "median_distance_angstrom": 1.977}}, "Ti": {"O": {"number": 5.237, "median_distance_angstrom": 1.921}}, "W": {"O": {"number": 5.381, "median_distance_angstrom": 1.865}}}, "spectrum": {"note": "Near and below the gap it includes the defect states that so fast a quench leaves.", "photon_energy_ev": [3.5, 4.0, 4.5, 5.0, 5.5, 6.0, 6.5, 7.0, 7.5], "epsilon_2": [0.0, 0.0, 0.056, 0.945, 2.867, 4.016, 4.937, 5.561, 5.407]}, "notes_on_the_results": {"remarks": ["Cell 4's response to a field is kept, but is doubtful. ", "HSE06's highest filled and lowest empty levels at Γ, which may be a defect's, lie 4.51, 4.15, 4.44, 4.51 eV apart in the cells. It puts the six levels on each side of the gap 1.15 eV further apart, on average, than r²SCAN does.", "Tauc's line is fitted to the cells' mean r²SCAN spectrum of independent electrons, raised by that much, where α is 30,000 to 200,000 cm⁻¹. α first reaches 10,000 cm⁻¹ at 4.60 eV and 100,000 cm⁻¹ at 5.05 eV.", "The cells' own indices are 2.157, 2.138, 2.139, 2.186, and those cells' mean density is 6.421 g/cm³."]}, "run_times": ["melt and quench on the learned potential PET-MAD-S 1.6 (with VASP's single points, to correct its pressure), 6 runs (99 to 102 atoms): 10,199 to 24,884 s each on 4 vCPUs (AMD EPYC).", "r²SCAN+rVV10 relaxation in VASP, 6 runs (99 to 102 atoms): 2,415 to 6,664 s each on 16 vCPUs (AMD EPYC, Intel Xeon).", "r²SCAN response to a field in VASP, 4 runs (99 to 102 atoms): 2,622 to 5,428 s each on 16 vCPUs (AMD EPYC, Intel Xeon).", "r²SCAN+rVV10 force constants in VASP, 4 runs (99 to 102 atoms): 816 to 2,669 s each on 16 vCPUs (AMD EPYC, Intel Xeon).", "r²SCAN+rVV10 elastic constants in VASP, 6 runs (99 to 102 atoms): 1,166 to 5,712 s each on 16 vCPUs (AMD EPYC, Intel Xeon).", "HSE06 levels in VASP, 4 runs (99 to 102 atoms): 395 to 686 s each on 16 vCPUs (AMD EPYC).", "r²SCAN optical spectrum in VASP, 4 runs (99 to 102 atoms): 818 to 1,493 s each on 16 vCPUs (AMD EPYC, Intel Xeon).", "a step, with no result: 4,790 s on 16 vCPUs (Intel Xeon)."]}